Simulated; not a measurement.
{"formula": "BaRh2GaAs", "space_group": "I4mm", "property": "electric field gradients and quadrupole couplings", "method": {"name": "r²SCAN", "program": "dft", "known_error": "In our tests on 74 crystals, 83 quadrupole couplings of various elements lay typically 10% from the measured ones, and within 25% four times in five, though small ones can be far off."}, "notes": ["The gradients are for atoms at rest. Vzz is the tensor's principal value of largest size. A coupling is the size of eQVzz/h, for the isotope's tabulated quadrupole moment Q (Stone, IAEA, INDC(NDS)-0833, 2021)."], "caution": "Some of these results are doubtful; see the notes after them.", "structure": {"cell": {"a": 4.201, "c": 12.102}, "sites": [["Ba", "2a", 0, 0, 0], ["Rh", "4b", 0, 0.5, 0.2405], ["Ga", "2a", 0, 0, 0.3455], ["As", "2a", 0, 0, 0.6409]], "relaxed_in": "r²SCAN", "starting_structure": "a calculated one from the Open Quantum Materials Database"}, "values": {"sites": {"Ba": {"Vzz_1e21_V_per_m2": -12.6, "asymmetry": 0.0, "isotope": "137Ba", "quadrupole_coupling_size_MHz": 71.9, "highest_NQR_line_MHz": 35.9}, "Rh": {"Vzz_1e21_V_per_m2": -0.7, "asymmetry": 0.73}, "Ga": {"Vzz_1e21_V_per_m2": 4.99, "asymmetry": 0.0, "isotope": "69Ga", "quadrupole_coupling_size_MHz": 20.7, "highest_NQR_line_MHz": 10.3}, "As": {"Vzz_1e21_V_per_m2": 0.26, "asymmetry": 0.0, "Vzz_axis": "along c", "isotope": "75As", "quadrupole_coupling_size_MHz": 1.98, "highest_NQR_line_MHz": 0.988}}}, "ground_state": {"method": "r²SCAN", "program": "dft", "energy_above_hull_meV_per_atom": 31, "magnetic_order": "none"}, "notes_on_the_results": {"notes": ["At As, a coarser mesh of k-points changes the gradient by 5%.", "By Löwdin's projections, As's p orbital along the axis of Vzz holds 1.19 electrons, and the two across it 1.17 each on average. These counts move charge from anions to cations, so they compare only between sites with like neighbours, and to about 0.03 electron. In our tests an imbalance of under 0.2 electron followed the gradient poorly.", "At Ba, Rh and Ga, a coarser mesh of k-points may change the gradient by up to a quarter, or by 0.04 × 10²¹ V/m² where it is small."]}, "run_times": {"this_property": ["r²SCAN single point with electric field gradients, 2 runs (5 atoms): 31 s (1,728 k-points) and 53 s (4,000 k-points) on 4 vCPUs (AMD EPYC).", "r²SCAN single point (5 atoms, 800 k-points): 21 s on 4 vCPUs (AMD EPYC).", "Together these used 7.0 vCPU-minutes."]}}